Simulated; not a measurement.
{"formula": "Ba6PoSe5", "space_group": "C2/m", "property": "relaxed structure and formation energy", "method": {"name": "r²SCAN+rVV10", "program": "our DFT code", "known_error": "On compounds with a large volume per atom in our tests, it missed measured formation enthalpies by 0.06 eV per atom and volumes by 1.7% on average."}, "notes": ["A learned potential took the relaxation's first steps, and DFT finished it. No distortion of lower symmetry was looked for, except any that an order of spins or orbitals brings, so the crystal may be unstable against one.", "The values with spin–orbit coupling rest on a further run, with no atom moved. All the others leave it out. In our tests on six compounds, our DFT code and VASP differed by 0.01 eV per atom on average in the coupling's effect on the formation energy.", "The hull is built from a list of measured and predicted phases of these elements, in the same method. Most of those were relaxed by a learned potential and then loosely by DFT, which in a few left the potential's cell as it was.", "Without spin–orbit coupling, which lowers free atoms of Tl, Pb, Bi and Po, the cohesive energy is too high.", "The density takes Po's mass number as 209.", "A label such as Ba1 counts that element's sites, in the structure's order.", "Our list of phases has no other structure of this formula, so none was compared.", "Nearly all the compounds of Po from which the hull is built are copies of like elements' compounds, so a missing competing phase is likelier than usual.", "Polonium has no stable isotope, so this crystal is radioactive.", "Without spin–orbit coupling, the gap in r²SCAN+rVV10 of a compound of Pb, Bi or Po can be far wider than the real one, as it is in PbTe and Bi₂Te₃.", "With spin–orbit coupling a gap in r²SCAN+rVV10 is usually too narrow, so it needn't be nearer the real one than the gap without."], "structure": {"cell": {"a": 8.211, "b": 14.215, "c": 8.204, "beta": 109.52}, "sites": [["Ba", "4i", 0.26, 0, 0.7423], ["Ba", "8j", 0.2414, 0.3268, 0.7447], ["Po", "2a", 0, 0, 0], ["Se", "2d", 0, 0.5, 0.5], ["Se", "4g", 0, 0.3331, 0], ["Se", "4h", 0, 0.1642, 0.5]], "relaxed_in": "r²SCAN+rVV10", "before_relaxation": {"source": "a guess, made by putting other elements into another crystal's structure, with its cell estimated from like compounds, by learned potentials and a fit to DFT's volumes", "space_group": "C2/m", "cell": {"a": 8.246, "b": 14.279, "c": 8.235, "beta": 109.54}, "sites": [["Ba", "4i", 0.2602, 0, 0.7426], ["Ba", "8j", 0.2413, 0.3267, 0.7446], ["Po", "2a", 0, 0, 0], ["Se", "2d", 0, 0.5, 0.5], ["Se", "4g", 0, 0.3332, 0], ["Se", "4h", 0, 0.1645, 0.5]]}}, "values": {"formation_energy_eV_per_atom": -2.288, "energy_above_hull_meV_per_atom": 19, "cohesive_energy_eV_per_atom": 4.73, "band_gap_eV": 2.07, "gap_is_direct": false, "least_direct_gap_eV": 2.27, "density_g_per_cm3": 5.25, "volume_Å3_per_atom": 37.6, "magnetic_order": "none", "formation_energy_with_spin_orbit_eV_per_atom": -2.272, "band_gap_with_spin_orbit_eV": 1.69, "least_direct_gap_with_spin_orbit_eV": 1.86, "dimensions_of_bonding": 3, "is_polar": false, "nearest_neighbours_Å": {"Ba–Se": 3.23, "Ba–Po": 3.46}, "neighbours": {"Ba1": "5 Se (1 at 3.23, 2 at 3.33 and 2 at 3.35 Å) and 1 Po at 3.47 Å", "Ba2": "5 Se at 3.26 to 3.38 Å and 1 Po at 3.46 Å", "Po": "6 Ba (4 at 3.46 and 2 at 3.47 Å) [octahedron]", "Se1": "6 Ba (2 at 3.23 and 4 at 3.37 Å)", "Se2": "6 Ba (4 at 3.33 and 2 at 3.35 Å)", "Se3": "6 Ba (2 at 3.26, 2 at 3.33 and 2 at 3.38 Å)"}, "lowest_mixture_of_other_formulas": [{"formula": "BaSe", "space_group": "Fm-3m", "share_of_atoms": 0.833, "formation_energy_eV_per_atom": -2.395, "structure_is_from": "the Materials Project"}, {"formula": "BaPo", "space_group": "Fm-3m", "share_of_atoms": 0.167, "formation_energy_eV_per_atom": -1.865, "structure_is_by_analogy": true}], "energy_above_that_mixture_meV_per_atom": 19}, "notes_on_the_results": {"notes": ["Through its 5 Se, each Ba shares edges with 8 Ba, and corners with 9 Ba (Ba–Se–Ba 94 to 180°). That count leaves out Po.", "The formation energy is relative to bcc Ba, simple cubic Po and trigonal Se.", "The relaxed crystal is itself among the listed phases, one built by analogy with a form of Ba₆TeSe₅.", "No moments survive from a start with parallel spins.", "The band gap is indirect, from Γ to the zone-boundary point k = (0.5, 0.5, −0.5). The least direct gap lies at the zone-boundary point k = (0.5, 0.5, −0.5). Here k is in the reciprocal axes of the conventional cell."]}, "run_times": {"relaxation_and_ground_state": ["The learned potential PET-MAD, first guess at the structure, which DFT may not use (12 atoms): 8 s on 4 vCPUs (AMD EPYC).", "Our DFT code, r²SCAN+rVV10 single point, 2 runs (12 atoms): 59 s (20 k-points) and 2.7 min (3×3×3 k-mesh, spin-polarised) on 4 vCPUs (Intel Xeon).", "Our DFT code, r²SCAN+rVV10 relaxation, 2 runs (12 atoms): 43 s (100 k-points, 2 steps) and 70 s (3×3×3 k-mesh, 6 steps) on 16 vCPUs (Intel Xeon).", "Our DFT code, r²SCAN+rVV10 single point with band energies, 2 runs (12 atoms, 3×3×3 k-mesh): 24 s (bands at 47 k-points) and 47 s (bands at 75 k-points) on 16 vCPUs (Intel Xeon).", "Our DFT code, r²SCAN+rVV10 single point with band energies (12 atoms, 3×3×3 k-mesh, bands at 17 k-points): 52 s on 4 vCPUs (Intel Xeon).", "Our DFT code, r²SCAN+rVV10+SOC single point with band energies, 2 runs (12 atoms, 20 k-points): 1.7 min (bands at 11 k-points) and 25 min (with a search for the band edges over many further k-points) on 16 vCPUs (Intel Xeon).", "Together these used 8.2 vCPU-hours."]}}